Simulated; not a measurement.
{"property": "capture of carriers at a defect's level", "host": "zinc-blende GaAs", "formula": "GaAs", "space_group": "F-43m", "defect": "B on a site of Ga next to Cu on a site of Ga", "symbol": "B_Ga–Cu_Ga", "level": "(-1/-2)", "series": ["Capture at the levels of B_Ga–Cu_Ga in zinc-blende GaAs", "Capture at the (-1/-2) level of B_Ga in zinc-blende GaAs, alone and with a neighbouring defect", "Capture at the (-1/-2) level of Cu_Ga in zinc-blende GaAs, alone and with a neighbouring defect"], "method": "Every value is calculated by DFT, and not measured, in our plane-wave PAW DFT code. Each is under its method's name: the screened hybrid HSE06; DD-r²SCAN, which is r²SCAN with a share of 1/ε∞ = 0.086 of unscreened exact exchange; the middle-range hybrid HISS; or plain r²SCAN, whose gap is too narrow. The cell has 216 sites, on r²SCAN's lattice, with one mean-value k-point and smooth cutoffs centred on 360 eV (HSE06 and HISS) and 450 eV (DD-r²SCAN and r²SCAN). The defect's runs and the band edges take large frozen cores for As. Each charge's start came from a search of many sites, shapes and spins in r²SCAN and HSE06, on an earlier build. HSE06 relaxed those starts. To find two states that a downhill path joins, one charge's structure is then given the other charge and relaxed. Each method relaxed both states at those spins, and followed each along the line through the minima, with closed shells kept unpolarised. Lower electronic states were searched for at both minima's structures, and not at the other points. The points take a looser SCF tolerance than the default, which moved a test's energy by under 0.2 meV. Where the carrier leaves its orbital on the defect, the difference of the two curves is extended as a straight line. Levels have Kumagai and Oba's correction (Phys. Rev. B 89, 195205), and count from that method's own band edges. The ions beyond the cell are added, as a second vibration that a point charge displaces, to the relaxation energies, Huang–Rhys factors, light, barriers and cross-sections. Cross-sections follow Alkauskas, Yan and Van de Walle (Phys. Rev. B 90, 075202), on each method's anharmonic curves. All take HSE06's electron–phonon coupling with the bands within 26 meV of the edge, uncorrected for the cell's charge, and a point charge's Sommerfeld factor at HSE06's harmonic mean mass. That analysis is by our own code. There is no spin–orbit coupling, dispersion term, vibrational entropy or narrowing of the gap by vibrations.", "lab_check": {"result": "This kind missed most of the marks that were set before it was compared with measurements. Only its levels passed. The figures are HSE06's, mostly for Si, Ge and GaN, and no gate oxide or silicon nitride was checked.", "levels": "Passed in HSE06 and DD-r²SCAN, and missed in the other two. 55 of 57 were found, and missed by 0.13 eV on average (10% of the gap), and by up to 0.67. DD-r²SCAN's missed by 0.13, HISS's by 0.18 and r²SCAN's by 0.28. Differences within a host missed by 0.14 eV, which is 90% of their mean size, though those over 0.2 eV had the right sign in 93% of pairs. The only three in oxides (Ga₂O₃ and ZnO) were all about 0.4 eV too shallow (34 to 71% of their depth). HSE06's gaps of GaN and AlN are 8% too narrow, and the other hybrids' 5 to 16% too wide. Oxides' gaps may be further off.", "relaxation_energies": "Missed. 20 were too large by 0.17 eV on average (53% of the measured mean), as an offset and not a factor, and the other hybrids' were larger still. In GaN about 0.07 eV of that comes from how the measured ones are defined. Changes within a host were good to 28%, and those over 0.1 eV had the right sign in 96% of pairs. Ten phonon energies were 37% too low, largely as they leave out the ions beyond the cell.", "light": "Missed. All 16 energies were too low, by 0.45 eV on average (17%; DD-r²SCAN's missed by 12% and HISS's by 11%) and by up to 1.3 in ZnO, though changes over 0.2 eV within a host all had the right sign. Ten widths in GaN were within 11% on average, but their order was unreliable.", "cross_sections": "Missed badly. 30 of 44 got a value. The 16 that release under three times their relaxation energy were off by a median factor of 10, and by up to 10⁵. The other 14 were off by a median factor of about 6,000, and by up to 10¹⁰ or more, nearly all too low, as were all 7 at attractive centres.", "barriers": "Missed. The cross-sections' own had a value for only 11, which missed by 0.02 eV on average, or as much as their size. Of the 16 classical barriers on the curves, 8 were under 0.1 eV, and the rest were 0.12 to 2.3 eV. So a high barrier or a small cross-section here doesn't show that the real capture is slow."}, "known_error": "A random sample, of 69 levels of 25 defects, was repeated in HSE06 in a cell about twice as large, at one k-point. In gaps over 2 eV the levels moved by 0.3% of the gap on average, the relaxation energies by 1.5% of their mean and the barriers by 5% of theirs. In narrower gaps those were 1.3%, 7% and 27%, the last mostly in a few cases. Cross-sections typically moved under twofold, but at worst by over 10⁵ (in Ge). By the later, fuller set of those repeats, about one in nine distances between the minima, and one in seven Huang–Rhys factors, moved by 10% or more. Searching 26 crossings in all coordinates changed their barriers by about 20% of their mean, and lowered 5 by over 0.1 eV. In a small cell, VASP's HSE06 repeated 172 sums of the two relaxation energies to 0.3% of their mean in the wider gaps, and to 0.5% in the narrower. In one more it ended in another electronic state, and was 55% higher. A barrier that rests on an extended curve is rough. Searching 61 defects again, with three times the random moves, found a lower state at 7 of their 183 stable charges (4%).", "definitions": "Q is the mass-weighted distance along the straight line from the higher charge's minimum (x = 0) to the lower's (x = 1). A charge's relaxation energy is its energy at the other's structure above its own minimum. Its phonon energy is from the cell's curvature along Q about that minimum, and its Huang–Rhys factor counts the phonons in its relaxation. A barrier on the curves is the least classical energy at which the two states meet, with the carrier at its band's edge. Tunnelling or a crossing off the line can make a real activation energy far lower, and a repulsive centre's field adds to it. Marcus's is (released − λ)²/4λ, for the mean relaxation energy λ, where the two are within twofold. A capture is inverted if it releases more than the final charge's relaxation energy. Light's energies are vertical ones, between the level and that band's edge. They're given where they lie in the gap and both charges keep the carrier on the defect, and don't show that it glows. A width is at half height, for a Gaussian. It takes one vibration along the line for all those in the cell, and so is narrower than they would give wherever soft and stiff ones both take part. A cross-section is for direct capture by many phonons alone, into one final structure, and is the coefficient over √(3kT/m), with the density-of-states mass. It leaves out capture through excited or hydrogen-like states, other vibrations, Auger capture and light, so a real one can be far larger. The carrier is taken to be in its band, though many oxides trap holes by themselves. A host's atom between the sites, with an empty site beside it, has sometimes just swung aside by about 1 Å, with its bonds whole. A small v is a vacancy.", "notes_with_values_in_HSE06_unless_they_name_another_method": ["Some of these results are doubtful; see the notes after them."], "band_gap_eV": {"HSE06": 1.35, "DD-r²SCAN": 1.35, "HISS": 1.72, "r²SCAN": 0.96}, "level_above_valence_band_eV": {"HSE06": 0.59, "DD-r²SCAN": 0.64, "HISS": 0.67, "r²SCAN": 0.49}, "distance_between_the_minima_u½Å": {"HSE06": 1.98, "DD-r²SCAN": 1.82, "HISS": 1.96, "r²SCAN": 1.62}, "longest_move_of_an_atom_Å": {"HSE06": 0.07, "DD-r²SCAN": 0.06, "HISS": 0.07, "r²SCAN": 0.06}, "part_of_each_relaxation_energy_from_ions_beyond_the_cell_eV": 0.01, "states": [{"charge": -1, "net_spin_μB": 1, "structure_in_HSE06": "One B lies on a 4-fold site of Ga, with 4 As at 2.12 to 2.17 Å. One Cu lies on a 4-fold site of Ga, with 4 As at 2.39 to 2.41 Å. Those two atoms are 3.94 Å apart.", "relaxation_energy_eV": {"HSE06": 0.1, "DD-r²SCAN": 0.09, "HISS": 0.11, "r²SCAN": 0.07}, "phonon_energy_meV": {"HSE06": 14, "DD-r²SCAN": 14, "HISS": 15, "r²SCAN": 14}, "Huang_Rhys_factor": {"HSE06": 6.7, "DD-r²SCAN": 5.9, "HISS": 7.1, "r²SCAN": 4.7}}, {"charge": -2, "net_spin_μB": 0, "structure_in_HSE06": "One B lies on a 4-fold site of Ga, with 4 As at 2.13 to 2.18 Å. One Cu lies on a 4-fold site of Ga, with 4 As at 2.37 to 2.39 Å. Those two atoms are 3.89 Å apart.", "relaxation_energy_eV": {"HSE06": 0.11, "DD-r²SCAN": 0.1, "HISS": 0.12, "r²SCAN": 0.08}, "phonon_energy_meV": {"HSE06": 14, "DD-r²SCAN": 14, "HISS": 15, "r²SCAN": 14}, "Huang_Rhys_factor": {"HSE06": 6.9, "DD-r²SCAN": 6.1, "HISS": 7.3, "r²SCAN": 4.9}}], "electron_capture": {"reaction": "B_Ga–Cu_Ga(-1) + e⁻ → B_Ga–Cu_Ga(-2)", "centre": "repulsive", "energy_released_eV": {"HSE06": 0.76, "DD-r²SCAN": 0.7, "HISS": 1.05, "r²SCAN": 0.46}, "barrier_on_the_curves_eV": {"HSE06": 1.06, "DD-r²SCAN": 0.93, "HISS": 2.03, "r²SCAN": 0.41}, "Marcus's_barrier_eV": {"HSE06": 1.06, "DD-r²SCAN": 1.0, "HISS": 1.9, "r²SCAN": 0.49}, "emitted_light_eV": {"HSE06": 0.66, "DD-r²SCAN": 0.61, "HISS": 0.94, "r²SCAN": 0.38}, "its_width_at_0_K_eV": {"HSE06": 0.1, "DD-r²SCAN": 0.1, "HISS": 0.11, "r²SCAN": 0.09}, "absorbed_light_that_frees_the_carrier_eV": {"HSE06": 0.86, "DD-r²SCAN": 0.8, "HISS": 1.17, "r²SCAN": 0.54}, "doubts_on_the_cross_section": "In HSE06 the capture releases over three times its relaxation energy, where one vibration gives far too little, and other routes usually take over.", "direct_multiphonon_cross_section_at_300_K_cm²": {"HSE06": "under 1e-24", "DD-r²SCAN": "under 1e-24", "HISS": "under 1e-24", "r²SCAN": 2e-22}, "in_HSE06": {"coupling_eV_per_u½Å": 0.0012, "coupling_taken_at": "B_Ga–Cu_Ga(-2)", "Sommerfeld_factor_at_300_K": 0.24}}, "hole_capture": {"reaction": "B_Ga–Cu_Ga(-2) + h⁺ → B_Ga–Cu_Ga(-1)", "centre": "attractive", "energy_released_eV": {"HSE06": 0.59, "DD-r²SCAN": 0.64, "HISS": 0.67, "r²SCAN": 0.49}, "barrier_rests_on_an_extended_curve_in": "HSE06, DD-r²SCAN, HISS and r²SCAN", "barrier_on_the_curves_eV": {"HSE06": 0.65, "DD-r²SCAN": 0.92, "HISS": 0.71, "r²SCAN": 0.68}, "Marcus's_barrier_eV": {"HSE06": 0.58, "DD-r²SCAN": 0.81, "HISS": 0.65, "r²SCAN": 0.58}, "emitted_light_eV": {"HSE06": 0.49, "DD-r²SCAN": 0.55, "HISS": 0.55, "r²SCAN": 0.42}, "its_width_at_0_K_eV": {"HSE06": 0.09, "DD-r²SCAN": 0.09, "HISS": 0.1, "r²SCAN": 0.08}, "absorbed_light_that_frees_the_carrier_eV": {"HSE06": 0.69, "DD-r²SCAN": 0.74, "HISS": 0.78, "r²SCAN": 0.57}, "doubts_on_the_cross_section": "In HSE06 the capture releases over three times its relaxation energy, where one vibration gives far too little, and other routes usually take over. An attractive centre often captures much faster through its hydrogen-like states.", "direct_multiphonon_cross_section_at_300_K_cm²": {"HSE06": 1.8e-20, "DD-r²SCAN": 8.8e-23, "HISS": 2.9e-21, "r²SCAN": 4e-20}, "its_range_among_the_hybrids_in_decades": 2.3, "in_HSE06": {"coupling_eV_per_u½Å": 0.018, "coupling_taken_at": "B_Ga–Cu_Ga(-1)", "Sommerfeld_factor_at_300_K": 8.7, "coefficient_at_300_K_cm³_per_s": 2.8e-13, "cross_section_cm²": {"150 K": 6e-23, "450 K": 7.6e-19}, "its_activation_energy_near_300_K_eV": 0.24}}, "agreement_between_methods": {"the_level_lies": {"in the gap's lower half": "HSE06, DD-r²SCAN and HISS", "in the gap's upper half": "r²SCAN"}, "the_lower_barrier_on_the_curves_is": {"the hole's": "HSE06 and HISS", "neither, within 0.05 eV or both too high": "DD-r²SCAN", "the electron's": "r²SCAN"}, "the_electron's_capture_is": {"inverted": "HSE06, DD-r²SCAN, HISS and r²SCAN"}, "the_hole's_capture_is": {"inverted": "HSE06, DD-r²SCAN, HISS and r²SCAN"}, "range_of_λ_among_the_hybrids_as_percent_of_its_mean": 21}, "atoms_in_HSE06": {"orbital_that_takes_the_carrier": "By Löwdin's projections at x = 0.5 and one k-point, which can make like atoms differ, it has 19% on Cu1 (mostly d), 19% on As7 (mostly p), 10% on As1 (mostly p) and 7% on As6 (mostly p), and 13% on the half of the atoms that is furthest from the defect.", "bonds_and_near_distances_that_change_most_Å_from_-1_to_-2": ["As1–Ga1 2.496 → 2.454", "As7–Ga5 2.456 → 2.417", "As6–Ga3 2.450 → 2.417", "Ga2–As7 2.443 → 2.413", "As7–Cu1 2.400 → 2.373", "As5–Cu1 2.392 → 2.372"], "columns": "atom | place at x = 0, in Å from the defect's middle | move to x = 1, in Å | moments at x = 0 and 1, in μB | Bader charges likewise", "nearest_atoms": ["B1 | -1.39 0.02 1.40 | 0.02 -0.02 -0.02 | 0.00 0.00 | 0.24 0.24", "Cu1 | 1.39 -0.02 -1.40 | 0.00 0.02 0.02 | 0.25 0.00 | 0.25 0.18", "As1 | -0.10 -1.11 0.14 | 0.00 -0.03 -0.04 | 0.09 0.00 | -0.53 -0.54", "As2 | -2.64 -1.22 2.64 | 0.01 0.00 -0.01 | 0.01 0.00 | -0.65 -0.65", "As3 | -0.13 1.28 2.63 | 0.01 0.00 -0.03 | 0.00 0.00 | -0.65 -0.65", "As4 | -2.61 1.28 0.13 | 0.01 -0.01 -0.01 | 0.00 0.00 | -0.65 -0.65", "As5 | 0.09 1.37 -2.84 | 0.03 0.01 0.02 | 0.03 0.00 | -0.74 -0.71", "As6 | 2.85 -1.28 -2.81 | -0.06 -0.03 0.01 | 0.07 0.00 | -0.72 -0.71", "As7 | 2.85 1.34 -0.07 | -0.02 0.05 -0.04 | 0.16 0.00 | -0.67 -0.72", "Ga1 | -1.34 -2.67 -1.37 | -0.01 -0.02 0.03 | 0.02 0.00 | 0.79 0.79", "Ga2 | 1.41 2.75 1.32 | 0.05 0.02 0.00 | 0.01 0.00 | 0.80 0.79", "Ga3 | 1.50 -2.73 -4.25 | 0.02 -0.03 0.00 | 0.02 0.00 | 0.80 0.80", "Ga4 | 4.30 0.04 1.37 | -0.03 0.05 -0.04 | 0.00 0.00 | 0.80 0.80", "Ga5 | 4.26 2.80 -1.45 | 0.01 0.03 0.04 | 0.02 0.00 | 0.80 0.80"]}, "curves_in_HSE06": {"columns": "x | Q in u½Å | the cell's energy in eV above its own minimum, of B_Ga–Cu_Ga(-1) | of B_Ga–Cu_Ga(-2). Brackets mark a point that the curve leaves out, as one charge's electrons are changing their state there or before it, and a dash one that wasn't obtained.", "points": ["-5.54 | -10.99 | 2.587 | 3.559", "-4.03 | -7.99 | 1.392 | 2.163", "-2.63 | -5.21 | 0.598 | 1.150", "-1.28 | -2.53 | 0.142 | 0.461", "0.00 | 0.00 | 0.000 | 0.090", "0.25 | 0.50 | 0.005 | 0.051", "0.50 | 0.99 | 0.021 | 0.023", "0.75 | 1.49 | 0.048 | 0.006", "1.00 | 1.98 | 0.085 | 0.000", "2.24 | 4.45 | (0.407) | 0.141", "3.56 | 7.07 | (0.939) | 0.601", "4.91 | 9.74 | – | 1.398", "6.34 | 12.58 | – | 2.594"]}, "host_crystal": {"primitive_cell_Å": ["2.8340 -2.8341 0.0000", "-2.8340 0.0000 -2.8340", "2.8340 2.8341 0.0000"], "supercell_matrix": [[3, 6, 3], [3, 0, 3], [3, 0, -3]], "nearest_image_Å": 17, "means_over_directions_in_r²SCAN": {"optical_permittivity": 11.67, "static_permittivity": 13.6, "mean_longitudinal_optical_phonon_meV": 36}, "masses_of_one_band_and_valley_in_HSE06": {"electron": {"density_of_states": 0.061, "harmonic_mean": 0.061}, "hole": {"density_of_states": 0.58, "harmonic_mean": 0.13}}}, "notes_on_the_results": {"notes_with_values_in_HSE06_unless_they_name_another_method": ["In this host bonds that should be equal can come out slightly unequal. "]}, "run_times": ["HSE06 relaxation and search for lower electronic states in our DFT code, 3 runs (216 atoms): 36 to 49 s each on one H100.", "HSE06 in our DFT code: both charges' relaxations, the points of both curves, and the searches for lower electronic states (216 atoms): 358 s on one H100.", "HSE06 relaxation of the perfect supercell, and band edges in the primitive cell, in our DFT code (216 atoms): 17 s on one H200.", "HSE06 electron–phonon couplings with the band edges in our DFT code (216 atoms): 266 s on one H100.", "DD-r²SCAN in our DFT code: both charges' relaxations, the points of both curves, and the searches for lower electronic states (216 atoms): 443 s on one H100.", "DD-r²SCAN relaxation of the perfect supercell, and band edges in the primitive cell, in our DFT code (216 atoms): 23 s on one H100.", "HISS in our DFT code: both charges' relaxations, the points of both curves, and the searches for lower electronic states (216 atoms): 542 s on one H100.", "HISS relaxation of the perfect supercell, and band edges in the primitive cell, in our DFT code (216 atoms): 28 s on one H200.", "r²SCAN in our DFT code: both charges' relaxations, the points of both curves, and the searches for lower electronic states (216 atoms): 2,676 s on 32 vCPUs (Intel Xeon 6975P-C).", "r²SCAN relaxation of the perfect supercell, and band edges in the primitive cell, in our DFT code (216 atoms): 41 s on 32 vCPUs (AMD EPYC)."]}